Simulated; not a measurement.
{"formula": "Mg2ZnP2", "space_group": "P3m1", "property": "infrared spectrum", "method": {"name": "r²SCAN, from the harmonic vibrations at Γ and the Born charges", "program": "dft", "known_error": "In our tests of r²SCAN on 200 measured infrared and Raman lines of 41 crystals, half of the frequencies were within 1.6% and nine in ten within 7%, soft ones worst, but no intensity was compared with a measurement."}, "notes": ["By symmetry, the optical modes are 4A1 + 4E, seen in both Raman and infrared spectra.", "Only a few kinds of bond are examined in naming a mode's motion, so it may also stretch others.", "The lines are at their harmonic, transverse frequencies. Stability away from Γ wasn't calculated. Intensities are areas, averaged over directions and for a mole of the formula as it's written. A relative one has the largest as 100. Brackets give the direction of the field that is absorbed. Only the main shares of the kinetic energy are given.", "The remaining notes are on the crystal's structure and ground state.", "The gap in r²SCAN is typically 20 to 30% too narrow, by our tests."], "caution": "Some of these results are doubtful; see the notes after them.", "values": {"infrared_active_lines": 8, "strongest_line_cm-1": 235, "its_intensity_km_per_mol": 753, "total_intensity_km_per_mol": 3314, "highest_polar_longitudinal_frequency_cm-1": 408, "lines": [{"frequency_cm-1": 121, "symmetry": "E (⊥ c)", "relative_intensity": 25, "raman_active": true, "kinetic_energy": "Mg 43%, Zn 30%, P 27%"}, {"frequency_cm-1": 141, "symmetry": "A1 (∥ c)", "relative_intensity": 39, "raman_active": true, "kinetic_energy": "Zn 56%, P 35%", "motion": "stretches Zn–P"}, {"frequency_cm-1": 175, "symmetry": "E (⊥ c)", "relative_intensity": 65, "raman_active": true, "kinetic_energy": "Mg 74%, P 23%", "motion": "stretches Mg–P"}, {"frequency_cm-1": 228, "symmetry": "A1 (∥ c)", "relative_intensity": 99, "raman_active": true, "kinetic_energy": "Mg 74%, P 19%", "motion": "stretches Mg–P"}, {"frequency_cm-1": 235, "symmetry": "E (⊥ c)", "relative_intensity": 100, "raman_active": true, "kinetic_energy": "P 69%, Zn 30%", "motion": "stretches Zn–P"}, {"frequency_cm-1": 279, "symmetry": "A1 (∥ c)", "relative_intensity": 0, "raman_active": true, "kinetic_energy": "P 85%"}, {"frequency_cm-1": 344, "symmetry": "A1 (∥ c)", "relative_intensity": 12, "raman_active": true, "kinetic_energy": "Mg 75%, P 25%", "motion": "stretches Mg–P"}, {"frequency_cm-1": 363, "symmetry": "E (⊥ c)", "relative_intensity": 99, "raman_active": true, "kinetic_energy": "Mg 55%, P 45%", "motion": "stretches Mg–P"}]}, "structure": {"cell": {"a": 4.015, "c": 6.551}, "sites": [["Mg", "1a", 0, 0, 0], ["Mg", "1b", "1/3", "2/3", 0.3596], ["Zn", "1c", "2/3", "1/3", 0.7272], ["P", "1a", 0, 0, 0.6099], ["P", "1c", "2/3", "1/3", 0.1335]], "relaxed_in": "r²SCAN", "starting_structure": "a calculated one from the Materials Project"}, "ground_state": {"method": "r²SCAN", "program": "dft", "energy_above_hull_meV_per_atom": 15, "magnetic_order": "none"}, "notes_on_the_results": {"notes": ["The second strongest line, at 228 cm⁻¹, is 99% as strong as the strongest, so a small error could make them change places.", "The Born charges, as means over directions and each element's atoms, are 2.22 for Mg, 1.87 for Zn and −3.16 for P. A line's dipole needn't follow from the mean Born charges, since their principal values run from 1.55 to 3.02 for Mg."]}, "run_times": {"this_property": ["r²SCAN DFPT Γ-point phonons, permittivity and Born charges with their ground state (5 atoms, 196 k-points, 600-point k-mesh for the density and further k-points of its own for the field's response): 52 s on 4 vCPUs (AMD EPYC 9R45)."]}}